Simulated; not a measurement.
{"formula": "Rb3MnSc3Te8", "space_group": "R-3m", "property": "electric field gradients and quadrupole couplings", "method": {"name": "r²SCAN+rVV10", "program": "dft", "known_error": "In our tests on 74 crystals, none a known magnet or with a U, 83 quadrupole couplings lay typically 10% from the measured ones, but small ones can be far off, and in four salts with nearly degenerate d orbitals Fe's Mössbauer splittings were mostly 1.6 to 3 times too large."}, "notes": ["The gradients are for atoms at rest. Vzz is the tensor's principal value of largest size. A coupling is the size of eQVzz/h, for the isotope's tabulated quadrupole moment Q (Stone, IAEA, INDC(NDS)-0833, 2021). A site's number counts its element's sites in the structure's order.", "Spin–orbit coupling is left out, which can move the gradients at and beside Te. In our tests it moved some heavy elements' by next to nothing, and Bi's in Bi₂Se₃ by over half.", "The gradients are those of the magnetic state, whose order, uneven filling of the orbitals or slight distortion can give a site a gradient or an asymmetry that the structure's symmetry forbids. Where it makes a site's atoms differ, the largest is given. An NQR line leaves out the hyperfine field of that order, which would split it.", "The remaining notes are on the crystal's structure and ground state.", "r²SCAN+rVV10 can give a metal moments that are too large, or that the real one lacks, and can choose the wrong order."], "caution": "Some of these results are doubtful; see the notes after them.", "structure": {"cell": {"a": 8.316, "c": 25.96}, "sites": [["Rb", "9d", 0.5, 0, 0.5], ["Mn", "3a", 0, 0, 0], ["Sc", "9e", 0.5, 0, 0], ["Te", "6c", 0, 0, 0.2691], ["Te", "18h", 0.1626, 0.8374, 0.062]], "relaxed_in": "r²SCAN+rVV10", "starting_structure": "a calculated one from the Alexandria database"}, "values": {"sites": {"Rb": {"Vzz_1e21_V_per_m2": -5.27, "asymmetry": 0.32, "isotope": "87Rb", "quadrupole_coupling_size_MHz": 17.0, "highest_NQR_line_MHz": 8.65}, "Mn": {"Vzz_1e21_V_per_m2": -0.45, "asymmetry": 0.0, "isotope": "55Mn", "quadrupole_coupling_size_MHz": 3.62, "highest_NQR_line_MHz": 1.09}, "Sc": {"Vzz_1e21_V_per_m2": 0.57, "asymmetry": 0.54, "Vzz_axis": "at right angles to c", "isotope": "45Sc", "quadrupole_coupling_size_MHz": 3.03, "highest_NQR_line_MHz": 0.63}, "Te1": {"Vzz_1e21_V_per_m2": -2.52, "asymmetry": 0.0}, "Te2": {"Vzz_1e21_V_per_m2": 27.4, "asymmetry": 0.19}}}, "ground_state": {"method": "r²SCAN+rVV10", "program": "dft", "energy_above_hull_meV_per_atom": 52, "magnetic_order": "ferromagnetic", "kind_of_order_is_decided_in_this_method": false}, "notes_on_the_results": {"notes": ["At Rb, Mn, Te1 and Te2, a coarser mesh of k-points may change the gradient by up to a quarter, or by 0.04 × 10²¹ V/m² where it is small.", "The remaining notes are on the crystal's structure and ground state.", "The magnetic order is undecided, since the lowest states are too close to rank with confidence.", "The ground state's Fermi level lies about 0.7 eV below a gap of about 0.4 eV, with 2 holes between them for every 15 atoms."]}, "run_times": {"this_property": ["r²SCAN+rVV10 single point with electric field gradients, 2 runs (15 atoms, spin-polarised): 31 s (196 k-points) and 3.8 min (432 k-points) on 16 vCPUs."]}}